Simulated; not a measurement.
{"step": "SiIOCH(CH2N(CH3)2)(CH3)* → dmap* + SiI*", "abbreviations": {"dmap": "1-dimethylamino-2-propoxide, C5H12NO"}, "face": "NiSi(010)", "about": "Part of a network of reactions for the thermal atomic layer deposition of NiSi on itself. The slab was cut from the crystal at rev-vdW-DF2's lattice (a = 5.156, b = 3.364, c = 5.600 Å), and is 6.7 Å thick, with its lowest 40% of atoms held and Ni and Si outermost. In rev-vdW-DF2 its surface energy is 16% above that of the lowest face that was tried, (111), at chemical potentials midway between those of the film's equilibria with its two neighbouring solids. In rev-vdW-DF2's tests of this slab with Cl, CO and an adatom, a finer k-mesh than the energies' moved an energy of adsorption by up to 0.01 eV (0.9%), a wider cell (where the site was the same) by 0.05 eV (3.9%), and more held layers by 0.03 eV (2.3%), where the percentages are of those energies' mean size. Large adsorbates in the wide cell also shift the top atoms sideways, by up to 0.5 Å, which those tests don't cover. ", "method": "Plane-wave PAW DFT in our DFT code. rev-vdW-DF2 made the structures and vibrations, from starts that learned potentials proposed, and r²SCAN+rVV10, optB88-vdW and RPBE are single points on those structures. optB88-vdW is close kin to rev-vdW-DF2, so their agreement shows little, and RPBE has no dispersion, so it binds large fragments too weakly. A star marks what is adsorbed. Each fragment is alone in its cell on a clean face, where a film that grows is crowded and rough. Energies are electronic, with no zero-point energy unless they say so. The slab is Ni40Si40, with its lowest 32 atoms held, in a cell of 1.16 nm² by 25 Å, with a dipole correction. Its k-mesh is 2×2 shifted for structures and 3×3 shifted for energies, which are extrapolated from a Gaussian smearing of 0.2 eV. Each energy had a search for lower electronic states. rev-vdW-DF2's also tested for a magnet, and the other methods have spin only where it found one. Wavenumbers are with the slab held still, so by the reduced mass the stretch of a bond to one of its atoms is too low, by up to about half where that atom is much the lighter. Reactants and products are each at their lowest found, and apart, from runs that aren't among those timed here. Atoms count as bonded within 1.22 times the sum of their covalent radii plus 0.1 Å, and hollows of different stacking aren't told apart.", "search": "The learned potential PET-MAD began 18 scans and 40 guesses with the bonds half made, and refined the lowest, which it also tried at 24 other places. Another learned potential climbed from 32 copies of the lowest tops. DFT tried 2 of the lowest paths, and a lower one may exist. Moves between sites and conformers are taken to be faster than the step. One calculator jumped between all these structures, which is the likely cause of any warning on its trajectory's energy.", "known_errors": ["Against 15 barriers of small molecules on Ru, Rh, Ir and NiAl, derived from measurements (three are those of functionals that match molecular beams, one of them RPBE), the mean absolute error was 0.41 eV (46% of the mean size) in rev-vdW-DF2, 0.50 (55%) in r²SCAN+rVV10, 0.35 (39%) in optB88-vdW and 0.16 (18%) in RPBE. On average rev-vdW-DF2 put the 7 from the gas 0.56 eV (77%) too low, the 5 splittings on the surface 0.29 eV (31%) too low and the 3 recombinations 0.28 eV (22%) too high. In rev-vdW-DF2, 29 differences between them of over 0.2 eV (0.87 on average) were 58% off, and 86% had the right sign. So rev-vdW-DF2 missed our pass mark (0.2 eV and 25%, with differences under 50% off and 85% right in sign). RPBE met it. Trends between faces are barely tested. No measured case had a halogen, a precursor or a large ligand, or was on Mo or a silicide.", "A random 162 steps were searched again on PET-MAD alone, about three times as hard and from another seed. In rev-vdW-DF2 its top was over 0.1 eV lower (about 14% of a typical barrier) in 24, and that much higher in 11. Only 10 of the lower ones were converged saddles that lead to the products, and those were at most 0.5 eV lower.", "As a test of the program alone, VASP made r²SCAN+rVV10 single points on the same structures for 1099 steps of smaller fragments without spin. Its barriers differed from our DFT code's by a mean 0.004 eV (0.6% of their mean size), and by at most 0.03."], "outcome": "The top is a saddle that was converged on DFT's forces, with a negative curvature along its mode. DFT relaxations from its two sides gave the structures before and after it. Those could stop at 0.05 eV/Å, so either may be a shelf and no true minimum.", "top_above_the_reactants_eV": {"rev-vdW-DF2": 0.08, "r²SCAN+rVV10": 0.14, "optB88-vdW": 0.11, "RPBE": 0.19, "range": "0.11 eV, 85% of their mean size (0.06 eV without RPBE)"}, "reaction_energy_eV": {"rev-vdW-DF2": -0.3, "r²SCAN+rVV10": -0.32, "optB88-vdW": -0.28, "RPBE": -0.54, "range": "0.26 eV, 72% of their mean size (0.04 eV without RPBE)", "signs": "agree"}, "rates": {"about": "By transition-state theory, at kT/h over the highest in free energy of the top and the two sides, with no tunnelling, diffusion or count of equivalent paths. Where two fragments meet, a constant is per site, and is to be multiplied by both coverages. The adsorbate's atoms vibrate harmonically on a rigid slab, with imaginary modes and those under 50 cm⁻¹ raised to that, which understates the entropy of what is loosely bound.", "°C": [200, 300, 400], "forward": {"rev-vdW-DF2_zero_point_change_to_the_top_eV": -0.01, "rev-vdW-DF2_prefactor_over_the_top_at_300_°C_per_s": "7.9e+11", "log10_rate_constant_per_s": {"rev-vdW-DF2": [11.1, 11.3, 11.4], "r²SCAN+rVV10": [10.5, 10.7, 10.9], "optB88-vdW": [10.8, 11.0, 11.1], "RPBE": [10.0, 10.3, 10.6], "range": [1.1, 1.0, 0.8], "range_without_RPBE": [0.6, 0.6, 0.5]}}, "backward": {"rev-vdW-DF2_zero_point_change_to_the_top_eV": -0.02, "rev-vdW-DF2_prefactor_over_the_top_at_300_°C_per_s": "7.2e+11", "log10_rate_constant_per_s": {"rev-vdW-DF2": [7.9, 8.6, 9.1], "r²SCAN+rVV10": [7.1, 8.0, 8.5], "optB88-vdW": [7.8, 8.5, 9.0], "RPBE": [4.3, 5.7, 6.6], "range": [3.6, 2.9, 2.5], "range_without_RPBE": [0.8, 0.6, 0.6]}}}, "in_rev-vdW-DF2": {"apart": {"SiIOCH(CH2N(CH3)2)(CH3)*": "N to 1 Si; Si to 2 Si; I to 1 Ni", "dmap*": "O to 1 Si; N to 1 Si", "SiI*": "Si to 2 Ni and 2 Si"}, "along_the_path": {"before": {"eV_against_the_top_on_the_structures_mesh": 0.0, "parting_O19–Si20_Å": 1.99, "bonded": "N to 1 Si; O to 1 Si; Si to 1 Ni and 2 Si"}, "top": {"eV_against_the_top_on_the_structures_mesh": 0.0, "parting_O19–Si20_Å": 2.03, "bonded": "N to 1 Si; O to 1 Si; Si to 1 Ni and 2 Si"}, "after": {"eV_against_the_top_on_the_structures_mesh": -0.49, "parting_O19–Si20_Å": 3.31, "bonded": "N to 1 Si; O to 1 Si; Si to 2 Ni and 2 Si"}}, "at_the_top": {"bonds_to_the_slab_Å": {"N10–Si(s)": [2.14], "O19–Si(s)": [1.87], "Si20–Ni(s)": [2.22], "Si20–Si(s)": [2.38, 2.63]}, "own_bonds_Å": {"C1–C5": 1.52, "C5–C7": 1.53, "C7–N10": 1.5, "N10–C11": 1.5, "N10–C15": 1.49, "C5–O19": 1.46, "O19–Si20": 2.03, "Si20–I21": 2.55}, "bader_charge_e": -0.52, "bader_charges_e": {"C1": 0.01, "C5": 0.42, "C7": 0.28, "N10": -1.07, "C11": 0.26, "C15": 0.26, "O19": -1.33, "Si20": 0.8, "I21": -0.47}, "work_function_eV": {"clean": 5.01, "with_it": 4.01}, "d_band_centre_of_the_bonded_atoms_when_clean_eV": -1.77, "largest_move_of_a_slab_atom_Å": 0.18, "wavenumbers_cm-1": "26 38 87 92 102 117 138 146 176 208 223 246 260 267 287 317 333 355 379 395 457 490 526 549 775 819 883 899 966 975 1019 1069 1089 1125 1129 1165 1203 1236 1266 1306 1354 1369 1375 1397 1409 1417 1421 1431 1436 1440 1441 2663 2907 2916 2920 2949 2969 2986 3000 3016 3018 3034 3061", "structure_Å": "C1 0.00 0.00 3.25; H2 0.05 1.02 2.84; H3 -0.61 0.02 4.17; H4 1.03 -0.30 3.50; C5 -0.55 -0.98 2.24; H6 0.12 -0.93 1.34; C7 -0.46 -2.38 2.85; H8 0.61 -2.59 2.92; H9 -0.89 -2.37 3.87; N10 -1.08 -3.54 2.13; C11 -0.47 -4.78 2.70; H12 0.59 -4.82 2.45; H13 -0.61 -4.79 3.79; H14 -0.97 -5.66 2.26; C15 -2.54 -3.57 2.46; H16 -3.01 -4.43 1.96; H17 -3.03 -2.65 2.14; H18 -2.65 -3.69 3.55; O19 -1.88 -0.60 1.77; Si20 -2.45 1.31 1.40; I21 -2.98 2.09 3.77; Si(s) -0.48 -3.51 0.07; Si(s) -2.63 -0.96 0.09; Si(s) -0.54 1.75 0.05; Ni(s) -4.07 0.77 -0.02"}}, "doubts": ["Some of these results are doubtful; see the notes after them."], "notes_on_the_results": {"doubts": ["On a rigid slab the saddle has no imaginary mode, so its lowest one is left out of the rates."]}, "run_times": ["a search for a fragment's poses with the learned potential PET-MAD (101 atoms): 902 s on 16 vCPUs (AMD EPYC).", "a search for a step's saddles with the learned potential PET-MAD (101 atoms): 1,479 s on 16 vCPUs (Intel Xeon).", "rev-vdW-DF2 search for a saddle and its ends in our DFT code, with the learned potential PET-MAD choosing the steps (101 atoms): 658 s on 16 vCPUs (AMD EPYC).", "rev-vdW-DF2 relaxation of a slab in our DFT code (80 atoms): 40 s on 16 vCPUs (Intel Xeon).", "rev-vdW-DF2 single point on a slab in our DFT code, with a search for lower electronic states, 3 runs (80 to 101 atoms): 38 to 545 s each on 16 vCPUs (AMD EPYC, Intel Xeon).", "r²SCAN+rVV10 single point on a slab in our DFT code, with a search for lower electronic states, 2 runs (80 to 101 atoms): 227 to 477 s each on 16 vCPUs (AMD EPYC, Intel Xeon).", "optB88-vdW single point on a slab in our DFT code, with a search for lower electronic states, 2 runs (80 to 101 atoms): 35 to 155 s each on 16 vCPUs (AMD EPYC, Intel Xeon).", "RPBE single point on a slab in our DFT code, with a search for lower electronic states, 2 runs (80 to 101 atoms): 28 to 38 s each on 16 vCPUs (AMD EPYC).", "searches for saddles and their ends with a learned potential, and not DFT (101 atoms): 33 s on one shared H100.", "rev-vdW-DF2 force constants of an adsorbate by finite differences in our DFT code, 4 runs (101 atoms): 488 to 1,279 s each on 16 vCPUs (AMD EPYC, Intel Xeon)."]}